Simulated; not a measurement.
{"formula": "Y8Sn3Te4S", "space_group": "R-3m", "property": "optical response and colour of a metal", "method": {"name": "r²SCAN+rVV10", "program": "dft", "known_error": "In our tests on 21 metals, its reflectance near 633 nm missed the measured one by 4 percentage points in the median, but by 19 to 28 in copper, TiN and AuAl₂, and in an earlier test by 38 in VN."}, "notes": ["The spectrum is that of independent particles, without local fields or spin–orbit coupling. The free electrons' damping isn't calculated, but taken as 0.1 eV. The transitions between bands are smeared by 0.1 eV, and their lifetimes, which would smooth peaks and dips, are left out.", "A reflectance is a flat surface's at normal incidence, and the colour is that of its mirror reflection in daylight. They and ε are means over polarisations. The film is free-standing and has that mean ε, and the sunlight is AM1.5G. The sphere is far smaller than the wavelength, and a value for a range is a mean over photon energy.", "The lowest plasmon is taken as the first energy at which ε₁ rises through zero with an ε₂ under 2, or under 5 if that zero is sharp. The strongest peak of energy loss can lie far higher. Over 8 eV ε₁ often grazes zero, so the plasmon can be many eV wide, and another zero could have counted. Its energy hasn't been tested against measurement."], "values": {"unscreened_plasma_energy_of_free_electrons_eV": 3.25, "least_unscreened_plasma_energy_over_polarisations_eV": 3.18, "polarisation_of_plasmon_and_onset": "none, as they are those of the mean ε", "lowest_plasmon_eV": 15.18, "interband_onset_eV": null, "reflectance_percent": {"450 nm": 33, "550 nm": 36, "633 nm": 36, "650 nm": 36}, "permittivity_at_633_nm": {"ε1": 5.4, "ε2": 9.7}, "interband_ε2": {"0.5 eV": 5.3, "0.75 eV": 5.8, "1 eV": 7.3, "1.25 eV": 9.4, "1.5 eV": 10, "2 eV": 9.3, "3 eV": 7.7, "5 eV": 8.0}, "colour_CIELAB": {"L*": 66, "a*": -3, "b*": 3, "C*": 4}, "sunlight_absorbed_by_an_opaque_piece_percent": 62, "daylight_through_a_10_nm_film_percent": 41, "width_of_hyperbolic_range_eV": 0.0, "absorption_of_a_small_sphere_in_water_um2_per_um3": {"400 to 700 nm": 16, "700 to 1350 nm": 7.4}, "mean_interband_ε2_from_800_to_2500_nm": 7.5}, "structure": {"cell": {"a": 8.618, "c": 21.345}, "sites": [["Y", "6c", 0, 0, 0.2458], ["Y", "18h", 0.1695, 0.8305, 0.0903], ["Sn", "9d", 0.5, 0, 0.5], ["Te", "3a", 0, 0, 0], ["Te", "9e", 0.5, 0, 0], ["S", "3b", 0, 0, 0.5]], "relaxed_in": "r²SCAN+rVV10", "starting_structure": "a guess, made by putting other elements into a known structure and scaling its cell"}, "ground_state": {"method": "r²SCAN+rVV10", "program": "dft", "energy_above_hull_meV_per_atom": 32, "magnetic_order": "none"}, "notes_on_the_results": {"notes": ["The free electrons' plasma energy is 3.25 eV (3.3 across c and 3.2 along c). The mean ε₁ first rises through zero at 0.83 eV, but with an ε₂ of 8.7 that is too damped to count as a plasmon. The lowest zero that is sharp, or has little loss, is the plasmon at 15.18 eV.", "Up to 8 eV, the mean ε₂ of the transitions between bands has a local peak of 11 at 1.7 eV. It is already over 1 at 0.3 eV, the lowest energy that is looked at, so no onset is given. A clear window, in which it stays under 1 just above the plasmon, is looked for only where the plasmon lies under 5 eV.", "Between 0.5 and 5 eV, a small sphere of it in water absorbs with its most prominent peak at 0.74 eV, where its cross-section for each volume is 11 μm² per μm³ and ε is −3.3 + 4.6i. By 5 eV that cross-section has risen further, to 48. The sphere's plasmon needs ε₁ near −3.5 and a small ε₂.", "From 5.64 eV to 6.24 eV, ε₁ is negative for one polarisation and positive for another. But to count as hyperbolic it has to be larger in size than ε₂ in both, and no such range is 0.05 eV wide. Within that stretch it comes nearest at 5.92 eV, where ε is −0.26 + 7.0i across c and 0.29 + 7.3i along c."]}, "run_times": {"this_property": ["r²SCAN+rVV10 single point with independent-particle optics (16 atoms, 5×5×5 k-mesh, 266 bands, k·p interpolation between the k-points): 46 s on 16 vCPUs (AMD EPYC)."]}}